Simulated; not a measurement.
{"formula": "CuSb2F8", "space_group": "C2/m", "property": "band gap", "method": {"name": "HSE06, without phonons or spin–orbit coupling, but for the values that name the coupling", "program": "dft", "known_error": "In our tests on 44 magnetic insulators of 3d metals, HSE06 missed the measured gap, mostly an edge of absorption, by 0.7 eV on average, and was usually too wide."}, "notes": ["Whether the gap is direct is judged in the zone of the magnetic cell, which is twice as large as the crystal's primitive cell and folds its bands.", "Excitations within a partly filled d shell can absorb light far below this gap.", "That is with the moments along c, and is only an estimate, since a magnet's band edges may be other states in the two methods.", "The remaining notes are on the crystal's structure and ground state.", "r²SCAN+rVV10 can choose the wrong magnetic order, or give one to a crystal that really has none."], "structure": {"cell": {"a": 9.626, "b": 7.507, "c": 4.766, "beta": 106.62}, "sites": [["Cu", "2a", 0, 0, 0], ["Sb", "4i", 0.3001, 0, 0.5724], ["F", "4i", 0.1167, 0, 0.7572], ["F", "4i", 0.3889, 0, 0.2414], ["F", "8j", 0.1552, 0.1684, 0.2992]], "relaxed_in": "r²SCAN+rVV10", "starting_structure": "a calculated one from the Alexandria database"}, "values": {"band_gap_eV": 3.56, "gap_type": "indirect", "least_direct_gap_eV": 3.59, "band_gap_with_spin_orbit_eV": 3.54, "sizes_of_the_largest_moments_within_atomic_spheres_μB": {"Cu": 0.81}}, "ground_state": {"method": "r²SCAN+rVV10", "program": "dft", "energy_above_hull_meV_per_atom": 73, "band_gap_eV": 1.56, "band_gap_with_spin_orbit_eV": 1.54, "magnetic_order": "antiferromagnetic"}, "notes_on_the_results": {"notes": ["The gap with spin–orbit coupling is HSE06's, less the 0.02 eV that the coupling takes from the gap in r²SCAN+rVV10 on this structure."]}, "run_times": {"this_property": ["HSE06 single point with band energies (22 atoms, 3×3×3 k-mesh, bands at 8 k-points, spin-polarised): 55 s on 16 vCPUs (AMD EPYC)."]}}